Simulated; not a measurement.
{"formula": "C14H8AsF8N3S", "space_group": "C2/c", "property": "Bader charges", "method": {"name": "r²SCAN+rVV10, with Bader's analysis of the density", "program": "our DFT code", "known_error": "In our tests on over 100 crystals, our DFT code's and VASP's mean charges of an element differed by 0.01 e in the median, and by about 0.3 e at most, in perchlorates, where our DFT code's match a calculation with all the electrons."}, "notes": ["Sites are numbered by element in the order of the structure's list, and are given only where an element's atoms differ by 0.05 e or more.", "A Bader charge is not an oxidation state: in a salt it's usually smaller, and in an alloy it also counts how the atoms share the space.", "Our own script averages the atoms' charges, and gives any maximum of the density on a bond between two like atoms of a non-metal or metalloid to those atoms."], "caution": "The crystal's structure or ground state is in some doubt; see the notes after the results.", "structure": {"cell": {"a": 14.586, "b": 15.842, "c": 7.918, "beta": 120.86}, "sites": [["C", "8f", 0.0875, 0.1237, 0.2818], ["C", "8f", 0.1521, 0.4299, 0.6755], ["C", "8f", 0.1623, 0.483, 0.1902], ["C", "8f", 0.1683, 0.0131, 0.7838], ["C", "8f", 0.1756, 0.0753, 0.2979], ["C", "8f", 0.2338, 0.3836, 0.6811], ["C", "8f", 0.2499, 0.4399, 0.2086], ["H", "8f", 0.0822, 0.4001, 0.6628], ["H", "8f", 0.0986, 0.0443, 0.7688], ["H", "8f", 0.2293, 0.3155, 0.6742], ["H", "8f", 0.2529, 0.3717, 0.2161], ["As", "4e", 0, 0.7667, 0.25], ["N", "4e", 0, 0.0833, 0.25], ["N", "8f", 0.1001, 0.2098, 0.3014], ["S", "4e", 0, 0.2638, 0.25], ["F", "8f", 0.0738, 0.1557, 0.9208], ["F", "8f", 0.0737, 0.3108, 0.9216], ["F", "8f", 0.084, 0.4385, 0.1894], ["F", "8f", 0.0908, 0.2324, 0.6677]], "relaxed_in": "r²SCAN+rVV10", "starting_structure": "a measured one from the Crystallography Open Database"}, "values": {"mean_charges_e": {"C": 0.24, "H": 0.12, "As": 3.26, "N": -1.33, "S": 2.01, "F": -0.7}, "charges_of_unlike_sites_e": {"C1": 1.11, "C2": 0.04, "C3": 0.49, "C4": 0.0, "C5": 0.03, "C6": 0.0, "C7": 0.03, "N1": -1.26, "N2": -1.37}, "mean_basin_volumes_Å3": {"C": 10.1, "H": 5.9, "As": 5.0, "N": 16.3, "S": 16.2, "F": 15.2}}, "ground_state": {"method": "r²SCAN+rVV10", "program": "our DFT code", "energy_above_hull_meV_per_atom": 277, "magnetic_order": "none"}, "notes_on_the_results": {"notes": ["The basins leave out 3% of the cell, where the density is under 0.001 electrons per bohr³.", "The remaining notes are on the crystal's structure and ground state.", "Its volume ends 6% smaller than in the measured structure from which it began. The calculation leaves out thermal and zero-point expansion.", "In our tests on crystals of molecules, so narrow a gap in r²SCAN+rVV10 was typically 25 to 40% narrower than HSE06's, which may itself be too narrow."]}, "run_times": {"this_property": ["Our DFT code, r²SCAN+rVV10 single point with Bader charges (70 atoms, 60 k-points): 58 s on 16 vCPUs (Intel Xeon)."]}}